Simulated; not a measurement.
{"formula": "Au", "space_group": "Fm-3m", "property": "the elastic constants, and the bulk, shear and Young's moduli, in a hybrid", "method": {"name": "small strains in a hybrid, starting from the crystal as relaxed in HSEsol", "program": "dft", "run_in": "HSEsol", "as_run": ["The DFT code strained the relaxed crystal in HSEsol. Its stresses are corrected for a coarse k-mesh by runs of r²SCAN. r²SCAN has next to no gap there, so that correction is rough."], "in_general": "The crystal is strained slightly along each independent direction, in the hybrid that relaxed it and its own magnetic order. Each cell's atoms are relaxed on a coarse k-mesh, and r²SCAN's change of stress on a fine one corrects for that, except in a magnetic or correlated insulator, or where a strain nearly closes r²SCAN's gap. The moduli are Hill's means at 0 K. The DFT code relaxes the crystal and each strained cell's atoms, and gives the stresses. Our own scripts combine them and fit the constants."}, "caution": "Some of these results are doubtful; see the notes after them.", "values": {"bulk_modulus_in_GPa": 172, "shear_modulus_in_GPa": 27, "Young's_modulus_in_GPa": 77}, "structure": {"cell": {"a": 4.079}, "sites": [["Au", "4a", 0, 0, 0]], "relaxed_in": "HSEsol", "starting_structure": "a measured one from the Crystallography Open Database"}, "notes_on_the_results": {"notes": ["The DFT code strained the relaxed crystal in HSEsol. Its stresses are corrected for a coarse k-mesh by runs of r²SCAN. r²SCAN has next to no gap there, so that correction is rough.", "Elastic constants in GPa (atoms relaxed under strains of about 2%): C₁₁ = 191, C₁₂ = 163, C₄₄ = 41.3.", "A polycrystal, by Hill's mean: bulk modulus 172 GPa, shear modulus 26.9 GPa, Young's modulus 76.8 GPa, Poisson's ratio 0.43.", "With 4,096 k-points on the coarse mesh in place of 2,744, the bulk and shear moduli are 172 and 27.8 GPa, and single strains' stiffnesses move by up to 7%.", "Held at the hybrid's lattice and not its own, and with its atoms relaxed, r²SCAN gives a bulk modulus of 187 GPa and a shear modulus of 24.3 GPa."], "on_the_method": {"caveats": ["With 4,096 k-points on the coarse mesh in place of 2,744, the bulk and shear moduli are 172 and 27.8 GPa, and single strains' stiffnesses move by up to 7%."]}}, "run_times": {"this_calculation": ["r²SCAN relaxation in a fixed cell for the elastic constants (1 atom, 28×28×28 k-mesh, 1 step): 4 s on 4 vCPUs (AMD EPYC).", "r²SCAN relaxation in a fixed cell for the elastic constants, 2 runs (1 atom, 28×28×28 k-mesh, 1 step): 7 to 11 s each on 16 vCPUs (AMD EPYC).", "HSEsol relaxation in a fixed cell for the elastic constants, 2 runs (1 atom, 14×14×14 k-mesh, 1 step): 38 to 51 s each on 16 vCPUs.", "r²SCAN single point for the elastic constants, 6 runs (1 atom): from 2 s (14×14×14 k-mesh) to 10 s (28×28×28 k-mesh) on 4 vCPUs (AMD EPYC), summing to 32 s.", "HSEsol single point for the elastic constants, 2 runs (1 atom, 16×16×16 k-mesh): 52 to 59 s each on 16 vCPUs (AMD EPYC).", "Together these used 61 vCPU-minutes."]}}